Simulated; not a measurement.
{"material": "amorphous Ge₂₀Te₅₈Se₂₂", "nominal_atomic_percent": {"Ge": 20.0, "Se": 22.0, "Te": 58.0}, "how_its_cells_were_made": "A learned potential (a NEP) cooled 6 melts of about 100 atoms (starting temperature 1200 K) at 0.7 K/ps, under 0.3 GPa, and another, PET-MAD, annealed them. VASP, in r²SCAN+rVV10 without spin, then relaxed each glass's atoms and volume at 0 K. The melts were cooled under a load, which was chosen to bring six trial glasses near their measured densities. So fast a quench leaves more disorder than a real glass has, and the composition may really crystallise or unmix.", "cells": 6, "density": {"method": "The volume that VASP's r²SCAN+rVV10 gave after the learned potential's quench.", "known_error": "It was about 4% under the measured density in 32 chalcogenide glasses and films.", "g_per_cm3": 5.17}, "thermal_conductivity": {"method": "Calculated by the harmonic theory of Allen and Feldman, in r²SCAN+rVV10 without spin, by our plane-wave PAW DFT code. That relaxed each cell's atoms again at its volume, to 0.003 eV/Å, and found its force constants by perturbation theory, at 300 eV and Γ. They were interpolated to 4×4×4 wavevectors, with the long-ranged forces of the Born charges. Those forces are left out in cells 1, 2, 3, 4 and 5, and the levels there are smeared by 0.05 eV. A mode's diffusivity sums its couplings to the others by the heat flux, and we gave that sum's delta function a Gaussian's standard deviation of 0.29 to 0.3 meV, which is four spacings of the lower half of the modes. The modes have Bose–Einstein statistics, and the structure is frozen at every temperature. Anharmonicity, the long free paths of sound waves, any electrons' heat and a film's interfaces are left out.", "known_error": "It usually reads low, and it failed its check on changes. For about 35 chalcogenide glasses and films at room temperature, it gave a median of about 0.75 of the measured value, and 0.6 to 1.15 for eight in ten. Most bulk selenides read about 0.7, as did Ge₂Sb₂Te₅, the best-measured film, while one laboratory's films and two Te-rich glasses mostly read high. It followed the changes among bulk Ge–Ga–Se glasses, but among like tellurides it did worse than assuming none. Other temperatures are unchecked, and many such glasses soften or crystallise below 600 K.", "numerical_tests": "In tests on about ten chalcogenide cells, another k-point moved the value at 300 K by up to 4%, and the recommended 500 eV by about 1% at most. Leaving out the Born charges' forces lowered it by 2 to 6%. VASP's force constants, with our own sum, gave 7% more in one cell. Twice the atoms moved GeSe₂'s by −1 ± 3%.", "at_300_k_w_per_m_k": 0.123, "its_standard_error_over_the_cells": 0.002, "by_cell_at_300_k_w_per_m_k": {"1": 0.116, "2": 0.123, "3": 0.126, "4": 0.126, "5": 0.121, "6": 0.126}, "thermal_diffusivity_at_300_k_mm2_per_s": 0.105, "by_temperature_w_per_m_k": {"100 K": 0.116, "150 K": 0.12, "200 K": 0.122, "250 K": 0.123, "300 K": 0.123, "400 K": 0.123, "500 K": 0.124, "600 K": 0.124}, "notes_on_the_results": {"cautions": ["Cell 4: Its response to a field was very uneven, or off by over 10% by the program's estimate, so it was run again without the field."]}}, "minimum_thermal_conductivity": {"method": "Cahill and Pohl's formula, for comparison, with the speeds of sound from Voigt's averages of VASP's r²SCAN+rVV10 elastic constants. For those a learned potential proposed how the ions follow a strain.", "known_error": "It reads high. For about 35 chalcogenides, the value at 300 K was a median 1.3 times the measured one, and 1.1 to 2.1 for eight in ten. Such cells' Young's moduli average about 14% under the measured ones, so the speeds are probably a little low.", "longitudinal_and_transverse_speeds_km_per_s": [2.17, 1.19], "at_300_k_w_per_m_k": 0.24, "at_high_temperature_w_per_m_k": 0.24}, "thermodynamics": {"method": "Our harmonic sums over the same r²SCAN+rVV10 modes of our DFT code, at constant volume.", "known_error": "They weren't checked against measurements. They leave out anharmonicity, expansion, the glass transition and the configurational entropy.", "heat_capacity_j_per_g_k": {"100 K": 0.182, "150 K": 0.207, "200 K": 0.218, "250 K": 0.224, "300 K": 0.227, "400 K": 0.231, "500 K": 0.232, "600 K": 0.233}, "vibrational_entropy_at_300_k_j_per_k_and_mole_of_atoms": 46.6, "zero_point_energy_mev_per_atom": 21.5}, "vibrations": {"method": "Our sums over the same harmonic r²SCAN+rVV10 modes and Allen–Feldman diffusivities of our DFT code, with the cells pooled. A participation ratio is 1 where all atoms share a mode's energy equally.", "known_error": "They weren't checked against measurements. In four cells of various glasses, VASP's wavenumbers agreed within about 5 cm⁻¹ (root mean square). So small a cell describes the lowest band poorly, and overstates a localised mode's participation ratio.", "columns": ["per cent of the modes", "their mean diffusivity in mm²/s", "per cent of the conductivity at 300 K", "their mean participation ratio at Γ", "per cent of the infrared intensity at Γ, by the Born charges of cell 6"], "by_wavenumber_per_cm": {"0 to 20": [3.6, 0.404, 14.4, 0.35, 0.4], "20 to 40": [11.8, 0.242, 28.3, 0.44, 3.0], "40 to 60": [14.6, 0.172, 24.8, 0.44, 4.7], "60 to 80": [14.3, 0.124, 17.3, 0.43, 6.6], "80 to 100": [10.9, 0.081, 8.6, 0.35, 6.0], "100 to 120": [5.6, 0.035, 1.9, 0.19, 2.4], "120 to 140": [4.6, 0.021, 0.9, 0.13, 7.4], "140 to 160": [6.8, 0.022, 1.4, 0.14, 5.1], "160 to 180": [6.2, 0.013, 0.7, 0.09, 4.0], "180 to 200": [3.3, 0.005, 0.2, 0.06, 4.9], "200 to 220": [3.3, 0.006, 0.2, 0.05, 10.1], "220 to 240": [4.7, 0.01, 0.4, 0.07, 11.4], "240 to 260": [4.2, 0.014, 0.5, 0.09, 20.2], "260 to 280": [3.2, 0.007, 0.2, 0.08, 9.1], "280 to 300": [2.6, 0.007, 0.1, 0.06, 4.5], "300 to 320": [0.3, 0.0, 0.0, 0.03, 0.0]}}, "run_times": ["r²SCAN+rVV10 relaxation, perturbation theory and Allen–Feldman sums in our DFT code, 5 runs (100 atoms): 2,814 to 3,495 s each on 16 vCPUs (AMD EPYC).", "r²SCAN+rVV10 relaxation, perturbation theory with a field and Allen–Feldman sums in our DFT code, 2 runs (100 atoms): 3,321 to 3,354 s each on 16 vCPUs (AMD EPYC)."]}